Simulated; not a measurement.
{"formula": "Ba2YInSe5", "space_group": "Cmc2_1", "property": "relaxed structure and ground state", "method": {"name": "vdW-DF2", "program": "VASP 6.6.1", "in_general": "The crystal is relaxed with density functional theory in VASP, a plane-wave PAW code, using vdW-DF2, a nonlocal van der Waals functional, with spin. DFT starts from a learned potential's guess (PET-MAD or PET-OMat) where that lies near the starting structure, and from the starting structure too where the guess goes far. A few collinear magnetic orders are tried wherever a moment survives, and the relaxation keeps the starting symmetry unless such an order lowers it. All this is at 0 K, for perfectly ordered crystals, without zero-point energy, spin–orbit coupling or a Hubbard U. VASP gives the energies, forces and stresses, and our own optimiser moves the atoms and the cell, with the stress corrected for the finite cutoff."}, "values": {"volume_Å3_per_atom": 32.98, "density_g_per_cm3": 4.89, "formation_energy_eV_per_atom": -1.726, "band_gap_eV": 0.87, "least_direct_gap_eV": 0.87, "magnetic_order": "none"}, "structure": {"cell": {"a": 4.399, "b": 19.563, "c": 13.794}, "sites": [["Ba", "4a", 0, 0.1174, 0], ["Ba", "4a", 0, 0.1338, 0.3656], ["Y", "4a", 0, 0.2105, 0.6605], ["In", "4a", 0, 0.4487, 0.2439], ["Se", "4a", 0, 0.0503, 0.6287], ["Se", "4a", 0, 0.2903, 0.0217], ["Se", "4a", 0, 0.3131, 0.3085], ["Se", "4a", 0, 0.3536, 0.6793], ["Se", "4a", 0, 0.4943, 0.9146]], "relaxed_in": "vdW-DF2", "starting_structure": "a measured one from the Crystallography Open Database", "before_relaxation": {"space_group": "Cmc2_1", "cell": {"a": 4.252, "b": 18.74, "c": 13.271}, "sites": [["Ba", "4a", 0, 0.1171, 0], ["Ba", "4a", 0, 0.1325, 0.3682], ["Y", "4a", 0, 0.211, 0.6635], ["In", "4a", 0, 0.4481, 0.2447], ["Se", "4a", 0, 0.0502, 0.6319], ["Se", "4a", 0, 0.291, 0.0235], ["Se", "4a", 0, 0.313, 0.3119], ["Se", "4a", 0, 0.357, 0.6816], ["Se", "4a", 0, 0.4951, 0.9156]]}}, "measured": ["Measured at 153 K: a = 4.252 Å, b = 18.740 Å and c = 13.271 Å (Yin et al., Inorganic Chemistry, 2012; COD 4329518). The relaxed volume is 12.3% larger. In the measured cell, the relaxed fractional coordinates put every atom within 0.07 Å of its measured place."], "notes_on_the_results": {"notes": ["Relaxed Ba₂YInSe₅: space group Cmc2_1, 18 atoms in the primitive cell, 32.98 Å³ per atom, 4.89 g/cm³", "Neighbours: Ba1 and Ba2 have 8 Se at 3.36 to 3.98 Å. Y has 6 Se at 2.81 to 3.16 Å [YSe₆ octahedron, uneven bonds, angles 84 to 98°]. In has 4 Se (1 at 2.61, 2 at 2.71 and 1 at 2.80 Å) [InSe₄, with angles of 97, 101, 108 and 122°]. Se1 has 2 In at 2.71 Å (108° apart), 1 Y at 3.16 Å and 2 Ba at 3.73 and 3.98 Å. Se2 has 2 Y at 2.92 Å (98° apart) and 3 Ba (1 at 3.40 and 2 at 3.42 Å). Se3 has 1 In at 2.80 Å, 2 Y at 3.04 Å and 3 Ba (1 at 3.60 and 2 at 3.70 Å). Se4 has 1 Y at 2.81 Å and 4 Ba (2 at 3.36 and 2 at 3.39 Å). Se5 has 1 In at 2.61 Å and 4 Ba (2 at 3.40 and 2 at 3.47 Å). The shortest Y–In distance is 3.98 Å.", "Formation energy: −1.726 eV per atom, from bcc Ba (space group Im-3m), hcp Y (space group P6_3/mmc), tetragonal In (space group I4/mmm) and trigonal Se (space group P3_121).", "Magnetism: no moments survive from a start with parallel spins.", "Band gap (vdW-DF2): 0.87 eV, direct, at Γ."]}, "run_times": {"this_calculation": ["VASP, vdW-DF2 single point, 3 runs (18 atoms): from 2.8 min (10 k-points, spin-polarised, light settings) to 4.8 min (40 k-points) on 32 vCPUs, summing to 12 min.", "The learned potential PET-OMat, finite-difference Hessian to precondition DFT's relaxation (18 atoms): 8 s on 4 vCPUs (AMD EPYC).", "VASP, vdW-DF2 relaxation (18 atoms, 20 k-points, 7 steps): 11 min on 32 vCPUs (AMD EPYC).", "VASP, vdW-DF2 single point with band energies (18 atoms, 40 k-points, bands at 82 k-points): 12 min on 32 vCPUs (AMD EPYC).", "Together these used 19 vCPU-hours."]}}